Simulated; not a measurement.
{"formula": "SrMgIr2Si", "space_group": "P4/nmm", "property": "optical response and colour of a metal", "method": {"name": "r²SCAN", "program": "dft", "known_error": "In our tests on 21 metals, its reflectance near 633 nm missed the measured one by 4 percentage points in the median, but by 19 to 28 in copper, TiN and AuAl₂, and in an earlier test by 38 in VN."}, "notes": ["The spectrum is that of independent particles, without local fields or spin–orbit coupling. The free electrons' damping isn't calculated, but taken as 0.1 eV. The transitions between bands are smeared by 0.1 eV, and their lifetimes, which would smooth peaks and dips, are left out.", "A reflectance is a flat surface's at normal incidence, and the colour is that of its mirror reflection in daylight. They and ε are means over polarisations. The film is free-standing and has that mean ε, and the sunlight is AM1.5G. The sphere is far smaller than the wavelength, and a value for a range is a mean over photon energy.", "The lowest plasmon is taken as the first energy at which ε₁ rises through zero with an ε₂ under 2, or under 5 if that zero is sharp. The strongest peak of energy loss can lie far higher. Over 8 eV ε₁ often grazes zero, so the plasmon can be many eV wide, and another zero could have counted. Its energy hasn't been tested against measurement."], "values": {"unscreened_plasma_energy_of_free_electrons_eV": 3.45, "least_unscreened_plasma_energy_over_polarisations_eV": 2.58, "polarisation_of_plasmon_and_onset": "along c", "lowest_plasmon_eV": 15.31, "interband_onset_eV": null, "reflectance_percent": {"450 nm": 49, "550 nm": 54, "633 nm": 53, "650 nm": 52}, "permittivity_at_633_nm": {"ε1": 5.1, "ε2": 20}, "interband_ε2": {"0.5 eV": 36, "0.75 eV": 31, "1 eV": 26, "1.25 eV": 20, "1.5 eV": 19, "2 eV": 20, "3 eV": 12, "5 eV": 5.2}, "colour_CIELAB": {"L*": 78, "a*": -2, "b*": 4, "C*": 5}, "sunlight_absorbed_by_an_opaque_piece_percent": 46, "daylight_through_a_10_nm_film_percent": 23, "width_of_hyperbolic_range_eV": 0.0, "absorption_of_a_small_sphere_in_water_um2_per_um3": {"400 to 700 nm": 16, "700 to 1350 nm": 5.0}, "mean_interband_ε2_from_800_to_2500_nm": 26}, "structure": {"origin_choice": 2, "cell": {"a": 4.197, "c": 10.661}, "sites": [["Sr", "2c", 0.25, 0.25, 0.2554], ["Mg", "2a", 0.75, 0.25, 0], ["Ir", "2b", 0.75, 0.25, 0.5], ["Ir", "2c", 0.25, 0.25, 0.8372], ["Si", "2c", 0.25, 0.25, 0.6133]], "relaxed_in": "r²SCAN", "starting_structure": "a guess, made by putting other elements into another crystal's structure, and relaxing or resizing it with learned potentials"}, "ground_state": {"method": "r²SCAN", "program": "dft", "energy_above_hull_meV_per_atom": 0, "magnetic_order": "none"}, "notes_on_the_results": {"notes": ["The free electrons' plasma energy is 3.45 eV (2.6 across c and 4.7 along c). The plasmon is given for light polarised along c, where the crystal conducts best. That polarisation's ε₁ first rises through zero at 4.55 eV, but with an ε₂ of 5.5 that is too damped to count as a plasmon. The lowest zero that is sharp, or has little loss, is the plasmon at 15.31 eV.", "Up to 8 eV, the mean ε₂ of the transitions between bands has a local peak of 38 at 0.6 eV. For light polarised along c, the ε₂ of the transitions between bands is already over 1 at 0.3 eV, the lowest energy that is looked at, so no onset is given. A clear window, in which it stays under 1 just above the plasmon, is looked for only where the plasmon lies under 5 eV.", "At 633 nm, by axis, ε is 10 + 22i across c and −5.0 + 17i along c. Depending on the polarisation, it reflects 50% across c and 58% along c, a contrast of 7 points by the unrounded values.", "The absorption of a small sphere of it in water has no strong, clear peak between 0.5 and 5 eV, but rises to 96 μm² per μm³ by 5 eV. The sphere's plasmon needs ε₁ near −3.5 and a small ε₂.", "From 0.42 eV to 2.54 eV, ε₁ is negative for one polarisation and positive for another, and that is the widest of several such stretches. But to count as hyperbolic it has to be larger in size than ε₂ in both, and no such range is 0.05 eV wide. Within that stretch it comes nearest at 0.68 eV, where ε is 17 + 22i across c and −42 + 65i along c."]}, "run_times": {"this_property": ["r²SCAN single point with independent-particle optics (10 atoms, 324 k-points, 162-point k-mesh for the optics, 145 bands, k·p interpolation between the k-points): 1.7 min on 4 vCPUs (AMD EPYC)."]}}